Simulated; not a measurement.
{"material": "amorphous Be₀.₇Nb₀.₃O₁.₄₅ on Si", "family": "amorphous insulators on silicon, germanium and other cubic channels", "design": {"channel": "Si", "host": "Be", "guest": "Nb", "share": 0.3, "nitrogen": 0}, "what": "band alignment of amorphous Be₀.₇Nb₀.₃O₁.₄₅ and Si(001), as the mean of 10 stacks", "method": "A stack is periodic, with two abrupt interfaces on Si(001), and has no native oxide, interlayer, hydrogen or fixed charge. The insulator has just enough extra anions to take the electrons of the faces' cut bonds. The insulator was melted and quenched between the faces by the learned potential PET-MAD, with every mass set to 25 u, under restraints that keep the channel whole, its back bonds free of anions, the anions apart and the film unpolarised. Then r²SCAN relaxed it for up to about eight steps at one k-point, with the channel's inner planes held, and lined up the two sides by the potentials at their atoms. The insulator's edges are medians over 6 cells of the glass alone, which PET-MAD quenched and r²SCAN relaxed. They are from PBE0 with 1/ε∞ of exact exchange, in one snapshot of PET-MAD's zero-point and 300 K vibrations. The channel's edges are HSE06's at r²SCAN's lattice, with the valence edge raised as spin–orbit coupling raises r²SCAN's. The code is our DFT code, but for the channel's lattice and spin–orbit shift and the glass's ε∞, which are VASP's. The optical permittivity is from r²SCAN in VASP.", "check_against_measurements": {"summary": "This method failed its check, against internal photoemission from one group on 12 channels and photoemission from seven groups on silicon. Between channels, a change in the insulator's conduction edge over the channel's valence edge was 0.68 eV off (root mean square), where 0.5 was allowed and predicting no change gives 0.70. A change of insulator was 0.69 eV off for electrons, against 0.64, and 0.87 for holes, against 0.92. Without silica, both were about twice as far off as predicting no change. Against internal photoemission, the conduction edges of insulators other than silica lay 0.5 eV too low on silicon, on average, and 0.5 eV too high on germanium. Barriers for holes were 0.7 eV too high on average, and Al₂O₃'s and HfO₂'s on silicon 0.9 to 2.3 eV too high. Nine of the alloy channels weren't compared, SiGe among them. The channel's gap, which the barrier for electrons subtracts, is unchecked, as are the density, the permittivity and the bonds.", "properties": {}}, "caveats": ["The potential feels no long-range field, and it sets where the ions near the interface end up, and so the interface's dipole. Melting eight pairs again in r²SCAN moved their mean barriers by up to 0.7 eV, and the standard errors leave that out.", "A stack has a gap if r²SCAN gives it over 0.3 eV at its one k-point. The others are averaged in, and the mean is unsound if they are the majority.", "By our own rule, a cell is partly crystallised if its cations' strongest Bragg peak is over half a perfect crystal's. Glassy ones have 0.15 to 0.4 of it, and some lie between.", "The hybrid's gaps of these glasses can miss those of real films by about 2 eV either way. Silica's is 9.9 eV against a measured 8.9 (Afanas'ev and Stesmans, 2000)."], "percent_of_stacks_with_a_gap": 20.0, "channel_gap_ev": 1.117, "values": {"electron_barrier_ev": null, "hole_barrier_ev": null, "insulator_gap_ev": 6.04, "density_g_cm3": 3.226, "optical_permittivity": 3.218}, "standard_errors_of_sampling": {"electron_barrier_ev": 0.101, "hole_barrier_ev": 0.084, "insulator_gap_ev": 0.102, "density_g_cm3": 0.031, "optical_permittivity": 0.042}, "standard_deviation_between_stacks_ev": 0.231, "with_the_glass_edges_from": {"r2scan": {"electron_barrier_ev": null, "hole_barrier_ev": null}, "hse06": {"electron_barrier_ev": null, "hole_barrier_ev": null}, "dielectric_dependent_pbe0_at_rest": {"electron_barrier_ev": null, "hole_barrier_ev": null}}, "partly_crystallised_but_counted_with_the_rest": {"stacks": "0 of 10", "cells_of_the_glass": "0 of 6"}, "definitions": "The barrier for holes is the channel's valence edge less the insulator's, and that for electrons is the insulator's conduction edge less the channel's. By our own rule, the glass's valence edge passes over one filled level for every 20 anions, which in oxides usually puts it 0.2 to 0.7 eV under the highest, and with nitrogen can put it further. Its conduction edge passes over up to as many empty levels that are spread over fewer than ten atoms.", "notes_on_the_results": {"why_null": "Most of this design's stacks have no gap, so charge can cross their interfaces and pin the line-up. The mean barriers are left null, as are those of each stack with no gap."}, "run_times": ["r²SCAN and HSE06 on the channel's crystal in our DFT code (8 atoms): 26 s on 16 vCPUs (Intel Xeon).", "melt, quench and vibrations of the glass with PET-MAD, 6 runs (130 atoms): 1,190 to 4,133 s each on 4 vCPUs (AMD EPYC, Intel Xeon).", "r²SCAN relaxation of the glass in our DFT code, 6 runs (130 atoms): 104 to 1,177 s each on 16 vCPUs (AMD EPYC, Intel Xeon).", "levels of the glass in our DFT code, once with HSE06 and twice with dielectric-dependent PBE0, 6 runs (130 atoms): 264 to 456 s each on 16 vCPUs (AMD EPYC, Intel Xeon).", "melt and quench of the insulator on the channel with PET-MAD, 10 runs (234 atoms): 614 to 2,981 s each on 16 vCPUs (AMD EPYC, Intel Xeon).", "r²SCAN relaxation of the stack in our DFT code, 10 runs (234 atoms): 98 to 318 s each on 16 vCPUs (AMD EPYC, Intel Xeon)."]}